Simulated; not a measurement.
{"formula": "MnCr2V3(PO4)6", "space_group": "P1", "property": "band gap and magnetic moments under pressure", "method": {"name": "r²SCAN+U (U = 1.7 eV on Mn, 1 eV on Cr and 1 eV on V), from cells of slightly less and more volume with the shape and atoms relaxed, at 0 K", "program": "dft", "known_error": "In our tests of r²SCAN on nine mostly stiff crystals without moments, the gap's dE/d ln V was on average 1.0 eV from the measured one and its dE/dP 7 meV per GPa, though a soft crystal's error per GPa can be many times that, and those tests say nothing of a magnet's slopes."}, "notes": ["The remaining notes are on the crystal's structure and ground state.", "In our tests on oxides, the gap in r²SCAN with a U missed measured ones by 0.5 eV on average, and was about as often too wide as too narrow.", "r²SCAN+U can choose the wrong magnetic order, or give one to a crystal that really has none.", "With a U, an order of the d orbitals can distort a crystal far more than it really does."], "caution": "Some of these results are doubtful; see the notes after them.", "values": {"gap_slope_with_pressure_meV_per_GPa": null, "gap_slope_with_log_volume_eV": null, "least_direct_gap_slope_with_log_volume_eV": 0.99, "log_moment_slope_with_log_volume": 0.24, "hydrostatic_bulk_modulus_GPa": 145}, "structure": {"cell": {"a": 8.283, "b": 8.286, "c": 8.292, "alpha": 62.56, "beta": 62.38, "gamma": 62.4}, "sites": [["Mn", "1a", 0, 0, 0], ["Cr", "1a", 0.1482, 0.1469, 0.1483], ["Cr", "1a", 0.6474, 0.6439, 0.6484], ["V", "1a", 0.289, 0.2908, 0.2889], ["V", "1a", 0.5018, 0.4995, 0.5042], ["V", "1a", 0.7902, 0.7883, 0.7953], ["P", "1a", 0.101, 0.6937, 0.4006], ["P", "1a", 0.2004, 0.5954, 0.8989], ["P", "1a", 0.4005, 0.0994, 0.6957], ["P", "1a", 0.5979, 0.897, 0.2041], ["P", "1a", 0.6934, 0.3972, 0.1018], ["P", "1a", 0.9001, 0.2003, 0.5985], ["O", "1a", 0.0404, 0.6447, 0.8273], ["O", "1a", 0.0519, 0.2143, 0.3924], ["O", "1a", 0.0984, 0.8937, 0.2547], ["O", "1a", 0.1434, 0.5395, 0.3248], ["O", "1a", 0.1806, 0.7415, 0.9692], ["O", "1a", 0.2128, 0.3907, 0.0489], ["O", "1a", 0.2538, 0.0967, 0.8964], ["O", "1a", 0.2578, 0.6347, 0.4864], ["O", "1a", 0.3302, 0.139, 0.5404], ["O", "1a", 0.3933, 0.0491, 0.2137], ["O", "1a", 0.4054, 0.5711, 0.7397], ["O", "1a", 0.4862, 0.2564, 0.6384], ["O", "1a", 0.539, 0.3233, 0.1411], ["O", "1a", 0.5556, 0.8951, 0.713], ["O", "1a", 0.5718, 0.7373, 0.4076], ["O", "1a", 0.6335, 0.4836, 0.2583], ["O", "1a", 0.6507, 0.8239, 0.0436], ["O", "1a", 0.708, 0.5503, 0.8985], ["O", "1a", 0.7399, 0.4051, 0.5723], ["O", "1a", 0.7438, 0.9656, 0.1873], ["O", "1a", 0.8304, 0.0399, 0.6489], ["O", "1a", 0.8942, 0.2509, 0.0999], ["O", "1a", 0.8978, 0.7065, 0.5557], ["O", "1a", 0.9697, 0.1852, 0.7428]], "relaxed_in": "r²SCAN+U (U = 1.7 eV on Mn, 1 eV on Cr and 1 eV on V)", "starting_structure": "a calculated one from the Materials Project"}, "ground_state": {"method": "r²SCAN+U", "program": "dft", "energy_above_hull_meV_per_atom": 72, "band_gap_eV": 0.62, "magnetic_order": "antiferromagnetic", "kind_of_order_is_decided_in_this_method": false}, "notes_on_the_results": {"notes": ["With 2% less and more volume (steps of 0.02 in ln V), and the shape and atoms relaxed, in the same magnetic order, the pressure changes by +3.00 and −2.79 GPa, which is a bulk modulus of 145 GPa. Each 1% of volume changes a by 0.41%, b by 0.42% and c by 0.42%, and the angles too.", "The r²SCAN+U gap changes by −22 meV when squeezed and by +8 meV when stretched. Those make no single slope, as the bottom of the conduction bands moves to another k-point when stretched. The squeezed side alone gives a dE/d ln V of 1.10 eV and the stretched side 0.38, and neither counts as a result.", "The least direct gap changes by −22 meV when squeezed and by +18 meV when stretched, so its dE/d ln V is 0.99 eV and its dE/dP is −6.8 meV per GPa.", "The integral of the spin density's size, which is 0.46 μB per atom, changes by −0.46% when squeezed and by +0.50% when stretched, so d ln m/d ln V is 0.24.", "Its elastic constants didn't settle whether the structure is mechanically stable, and these results are for it with its symmetry kept.", "A slope of under 1 eV in the volume is within the method's error, so even its sign is unsure.", "The remaining notes are on the crystal's structure and ground state.", "The crystal's structure is within 0.1 Å of space group R3.", "The crystal's relaxation began in space group R3 with 36 atoms in the primitive cell, and didn't keep that symmetry.", "The magnetic order is undecided, since the lowest states are too close to rank with confidence."]}, "run_times": {"this_property": ["r²SCAN+U relaxation in a fixed cell, 9 runs (72 atoms, 60 k-points, spin-polarised): from 6.8 min (1 step) to 62 min (8 steps) on 16 vCPUs (Intel Xeon), summing to 5.8 h.", "r²SCAN+U single point with band energies, 3 runs (72 atoms, 60 k-points, bands at 47 k-points, spin-polarised): 5.0 to 7.8 min each on 16 vCPUs (Intel Xeon), summing to 19 min.", "Together these used 99 vCPU-hours."]}}